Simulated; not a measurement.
{"formula": "UO2(H2AsO4)2·H2O", "space_group": "C2/c", "property": "effective masses", "method": {"name": "r²SCAN+rVV10 without spin–orbit coupling or phonons, as the bare bands' conductivity masses, averaged over each edge's carriers at 300 K", "program": "The DFT code and BoltzTraP2 26.3.1"}, "notes": ["A carrier's mass is the harmonic mean over directions.", "The distance to the next band is the least at one k-point, among the states within 0.1 eV of the edge.", "Values are capped at 50 mₑ. A heavier mass is only rough, and the interpolation's noise can make it far too light.", "In reality an actinide's 5f bands are much changed by spin–orbit coupling and by correlation, which are left out, so the figures for any edge that is made of them are only a rough guide.", "Coordinates of k are in the reciprocal axes of the conventional cell.", "The remaining notes are on the crystal's structure and ground state.", "Where empty 5f levels set the gap, that in r²SCAN+rVV10 can be far narrower than a hybrid functional's, and we haven't tested it against measurement.", "With spin–orbit coupling a gap in r²SCAN+rVV10 is usually too narrow, so it needn't be nearer the real one than the gap without."], "caution": "Some of these results are doubtful; see the notes after them.", "structure": {"cell": {"a": 13.091, "b": 8.765, "c": 8.896, "beta": 125.12}, "sites": [["U", "4e", 0, 0.1519, 0.25], ["H", "8f", 0.028, 0.1883, 0.6917], ["H", "8f", 0.0986, 0.399, 0.0815], ["H", "8f", 0.2432, 0.1081, 0.2207], ["As", "8f", 0.1861, 0.4935, 0.94], ["O", "4e", 0, 0.8758, 0.25], ["O", "8f", 0.0541, 0.1546, 0.4853], ["O", "8f", 0.0726, 0.4122, 0.9526], ["O", "8f", 0.1243, 0.364, 0.2859], ["O", "8f", 0.1998, 0.0536, 0.3488], ["O", "8f", 0.2297, 0.3515, 0.8566]], "relaxed_in": "r²SCAN+rVV10", "starting_structure": "a calculated one from the Materials Project"}, "values": {"electron_mass_mₑ": "over 50", "electron_masses_by_direction_mₑ": {"at 5° from the normal to the bc plane": "over 50", "along b": "over 50", "at 5° from c": "over 50"}, "electron_density_of_states_mass_mₑ": "over 50", "conduction_bottom_at": "zone-boundary point k = (1, 0, −0.5)", "distance_to_the_next_conduction_band_eV": 0.0, "hole_mass_mₑ": 7.7, "hole_masses_by_direction_mₑ": {"at 2° from c": 4.0, "at 2° from the normal to the bc plane": 9.8, "along b": 26}, "hole_density_of_states_mass_mₑ": 7.8, "effective_density_of_valence_states_at_300_K_per_cm3": 5.5e+20, "valence_top_at": "zone-boundary point k = (1, 0, 0)", "distance_to_the_next_valence_band_eV": 0.05}, "ground_state": {"method": "r²SCAN+rVV10", "program": "dft", "energy_above_hull_meV_per_atom": 0, "magnetic_order": "none"}, "notes_on_the_results": {"notes": ["The conduction band comes within 0.02 eV of its bottom at the zone-boundary point k = (1, 0, 0) too.", "Electrons, whose edge lies at the zone-boundary point k = (1, 0, −0.5): 93 mₑ at 5° from the normal to the bc plane, 1600 along b and 2000 at 5° from c, with a harmonic mean of 250. Their band comes within 0.02 eV of that edge at the zone-boundary point k = (1, 0, 0), where the gap counts as direct. Their density-of-states mass, with all bands and valleys, is 51 mₑ. Two bands meet at the edge, to within 5 meV.", "HSE06 puts the conduction bottom at Γ, so the electrons' masses may differ from these.", "HSE06 puts the valence top at Γ, so the holes' masses may differ from these."], "on_the_method": {"known_error": "We have no test on bands as narrow as its electrons' and holes', whose masses depend strongly on the functional, and whose real carriers often hop as small polarons."}}, "run_times": {"this_property": ["r²SCAN+rVV10 single point with band energies, 5 runs (40 atoms, 24 k-points): from 16 s (bands at 2 k-points) to 76 s (bands at 320 k-points) on 16 vCPUs (AMD EPYC), summing to 4.3 min.", "BoltzTraP2, band interpolation and Boltzmann transport (40 atoms, 14 bands, 274 irreducible k-points): 6 s on 4 vCPUs (AMD EPYC).", "Together these used 69 vCPU-minutes."]}}